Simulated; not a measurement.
{"formula": "KLiMnO2", "space_group": "C2/m", "property": "phonon spectrum", "method": {"name": "harmonic phonons by finite displacements in r²SCAN+U", "program": "The DFT code for the forces and phonopy 4.13 for the interpolation, with our own scripts for the force constants and sums", "known_error": "In our tests of r²SCAN on magnetic insulators, mostly with a U, the highest optical frequency at Γ, without any longitudinal shift, was typically 1% from the measured one and at worst 35% (17 crystals), and the entropy, which lacks the spins' part, up to 22% too low (4)."}, "notes": ["The force constants are from frozen waves at 8 distinct wavevectors, on a superlattice that is at least 6 Å across.", "Its magnetic state has less symmetry than its space group, as has any distortion that comes with it, which can split modes, and where it makes two kinds of one named point, the softer is listed.", "The LO–TO splitting is from Born charges and ε∞ found by perturbation theory with PBEsol+U, on the crystal as relaxed in PBEsol+U, with a U of 3.9 eV on Mn, so the longitudinal modes and the highest frequency are less sure than the rest.", "The optical frequencies at Γ are without the shift of the longitudinal modes.", "On a superlattice under 10 Å across the displacements may be off by 5% or more, since it has few of the long waves on which they rest.", "The sums over the modes are given whether or not the crystal survives to each temperature, and leave out anharmonicity, thermal expansion and the spins' part.", "An instability between the calculated wavevectors could be missed, as could a weak one to a uniform strain.", "The Debye temperature is that of a Debye spectrum with the same mean frequency, and can lie far from the usual one, which rests on the sound waves.", "The dispersion's lines are in the reciprocal axes of the conventional cell, and run from Γ up to the wave that doubles the primitive cell. A point with * is interpolated, which is least sure for the lowest branches, and can make a real mode imaginary. At ζ = 0 the longitudinal modes have their shift for that direction. On a superlattice under 10 Å across, a low mode with * can be off by half or more, as one was in our test of HfVGe. The moments make some equivalent directions unlike. Each line is only one of those, and its indices don't say which.", "Wavevectors q are in the reciprocal axes of the conventional cell.", "The remaining notes are on the crystal's structure and ground state.", "In our tests on oxides of divalent Mn or Ni, the gap in r²SCAN with a U was mostly too narrow, by up to 1.8 eV.", "r²SCAN+U can choose the wrong magnetic order, or give one to a crystal that really has none."], "caution": "The crystal's structure or ground state is in some doubt; see the notes after the results.", "values": {"has_imaginary_modes": false, "highest_frequency_cm-1": 630, "optical_frequencies_at_gamma_cm-1": [69, 99, 102, 117, 119, 138, 155, 175, 205, 227, 233, 239, 288, 291, 300, 371, 379, 405, 433, 437, 440, 476, 509, 518, 530, 554, 579], "highest_longitudinal_frequency_at_gamma_cm-1": 617, "frequencies_at_zone_boundary_cm-1": {"q = (0, 0, 1/2)": [29, 64, 72, 83, 88, 103, 107, 114, 140, 153, 171, 206, 233, 242, 244, 294, 300, 317, 380, 394, 414, 437, 439, 440, 482, 509, 518, 556, 576, 579], "q = (1, 0, 1/2)": [64, 78, 84, 95, 97, 104, 115, 118, 125, 152, 186, 192, 219, 237, 255, 288, 297, 304, 359, 394, 401, 433, 437, 440, 482, 517, 529, 565, 579, 610], "q = (1, 0, 0)": [65, 77, 82, 83, 92, 103, 108, 110, 151, 174, 175, 198, 219, 219, 255, 296, 304, 312, 367, 372, 408, 426, 436, 440, 505, 517, 532, 557, 579, 594], "q = (1/2, 1/2, 0)": [75, 98, 101, 126, 137, 142, 144, 154, 170, 179, 182, 197, 198, 218, 294, 306, 339, 340, 367, 388, 424, 424, 433, 434, 487, 496, 529, 530, 604, 629], "q = (1/2, 1/2, 1/2)": [77, 96, 111, 120, 128, 145, 149, 152, 175, 178, 183, 194, 197, 217, 293, 306, 337, 343, 373, 381, 423, 427, 432, 435, 486, 494, 528, 535, 604, 626]}, "dispersion_cm-1": {"(ζ, 0, 0)": {"ζ = 0": [0, 0, 0, 69, 99, 102, 117, 138, 139, 165, 175, 205, 233, 239, 264, 288, 300, 301, 371, 379, 415, 433, 437, 440, 509, 518, 529, 554, 575, 579], "ζ = 1/2*": [46, 50, 77, 84, 93, 105, 106, 120, 132, 158, 187, 208, 226, 226, 259, 292, 303, 308, 367, 387, 400, 430, 437, 440, 506, 517, 534, 555, 579, 584], "ζ = 1": [65, 77, 82, 83, 92, 103, 108, 110, 151, 174, 175, 198, 219, 219, 255, 296, 304, 312, 367, 372, 408, 426, 436, 440, 505, 517, 532, 557, 579, 594]}, "(0, ζ, 0)": {"ζ = 0": [0, 0, 0, 69, 102, 115, 117, 119, 138, 155, 175, 205, 227, 239, 243, 288, 291, 300, 371, 379, 405, 433, 437, 476, 485, 509, 530, 554, 579, 617], "ζ = 1/2*": [75, 101, 102, 127, 130, 148, 150, 152, 168, 172, 190, 193, 197, 219, 292, 307, 338, 342, 366, 388, 423, 425, 429, 439, 485, 498, 529, 530, 605, 627], "ζ = 1": [65, 77, 82, 83, 92, 103, 108, 110, 151, 174, 175, 198, 219, 219, 255, 296, 304, 312, 367, 372, 408, 426, 436, 440, 505, 517, 532, 557, 579, 594]}, "(0, 0, ζ)": {"ζ = 0": [0, 0, 0, 69, 99, 102, 117, 120, 138, 175, 181, 205, 233, 239, 241, 288, 300, 315, 379, 403, 416, 433, 437, 440, 482, 509, 518, 554, 572, 579], "ζ = 1/4*": [20, 38, 62, 70, 93, 102, 106, 118, 145, 165, 174, 206, 233, 240, 243, 291, 300, 316, 380, 398, 415, 437, 437, 440, 482, 509, 518, 555, 574, 579], "ζ = 1/2": [29, 64, 72, 83, 88, 103, 107, 114, 140, 153, 171, 206, 233, 242, 244, 294, 300, 317, 380, 394, 414, 437, 439, 440, 482, 509, 518, 556, 576, 579]}}, "density_of_states": {"bin_width_cm-1": 40, "percent_of_modes": [0, 5, 12, 13, 8, 8, 2, 8, 3, 7, 8, 5, 6, 6, 3, 4]}, "mean_frequency_cm-1": 298, "mean_frequency_by_element_cm-1": {"K": 129, "Li": 459, "Mn": 203, "O": 351}, "debye_temperature_of_the_mean_frequency_K": 572, "widest_gap_cm-1": 7, "branch_groups": [{"branches": 18, "range_cm-1": [0, 352], "kinetic_energy_percent": {"K": 33, "O": 32, "Mn": 28}}, {"branches": 12, "range_cm-1": [359, 630], "kinetic_energy_percent": {"O": 52, "Li": 41}}], "zero_point_energy_meV_per_atom": 55.5, "vibrational_free_energy_meV_per_atom": {"50 K": 55, "100 K": 53, "200 K": 42, "298 K": 22, "600 K": -77, "1000 K": -265}, "vibrational_entropy_J_per_K_mol_atoms": {"50 K": 1.8, "100 K": 6.4, "200 K": 15.6, "298 K": 23.1, "600 K": 38.7, "1000 K": 51.0}, "isochoric_heat_capacity_J_per_K_mol_atoms": {"50 K": 4.0, "100 K": 9.7, "200 K": 17.0, "298 K": 20.4, "600 K": 23.6, "1000 K": 24.5}, "isochoric_specific_heat_at_298_K_J_per_g_K": 0.769, "mean_on_site_force_constant_N_per_m": {"K": 44, "Li": 92, "Mn": 178, "O": 134}, "rms_displacement_along_one_axis_at_298_K_Å": {"K": 0.13, "Li": 0.108, "Mn": 0.093, "O": 0.104}, "rms_displacement_along_one_axis_at_0_K_Å": {"K": 0.062, "Li": 0.078, "Mn": 0.046, "O": 0.063}, "rms_displacement_by_axis_at_298_K_Å": {"K": {"a": 0.135, "b": 0.137, "c": 0.127}, "Li": {"a": 0.103, "b": 0.099, "c": 0.118}, "Mn": {"a": 0.084, "b": 0.1, "c": 0.094}, "O": {"a": 0.111, "b": 0.093, "c": 0.104}}}, "structure": {"cell": {"a": 11.075, "b": 3.377, "c": 8.339, "beta": 120.73}, "sites": [["K", "4i", 0.1586, 0, 0.1313], ["Li", "4i", 0.3375, 0, 0.5547], ["Mn", "4i", 0.0447, 0, 0.6832], ["O", "4i", 0.1626, 0, 0.5586], ["O", "4i", 0.4685, 0, 0.1935]], "relaxed_in": "r²SCAN+U (U = 1.7 eV on Mn)", "starting_structure": "a calculated one from the Materials Project"}, "ground_state": {"method": "r²SCAN+U", "program": "dft", "energy_above_hull_meV_per_atom": 0, "magnetic_order": "antiferromagnetic"}, "notes_on_the_results": {"notes": ["The zone's boundary is listed only where a wave doubles the cell. The softest mode there has 40% of its kinetic energy on Mn, 34% on K and 22% on O, and moves the atoms mostly along b.", "The forces are those of its calculated antiferromagnetic order at 0 K.", "The remaining notes are on the crystal's structure and ground state.", "Learned potentials relaxed some other structures of this formula and put them higher, and DFT didn't calculate them, so one may still be lower."]}, "run_times": {"this_property": ["r²SCAN+U single point, 145 runs (spin-polarised): from 14 s (20 atoms, 96 k-points) to 82 s (40 atoms, 48 k-points) on 16 vCPUs (AMD EPYC), summing to 88 min.", "PBEsol+U single point (20 atoms, 36 k-points, spin-polarised): 11 s on 4 vCPUs (AMD EPYC).", "PBEsol+U single point (20 atoms, 168 k-points, spin-polarised): 16 s on 16 vCPUs (AMD EPYC).", "PBEsol+U relaxation (20 atoms, 36 k-points, spin-polarised, 6 steps): 13 s on 16 vCPUs (AMD EPYC).", "PBEsol+U single point with band energies, 2 runs (20 atoms, 168 k-points, spin-polarised): 15 s (bands at 22 k-points) and 37 s (bands at 154 k-points) on 16 vCPUs (AMD EPYC).", "PBEsol+U DFPT permittivity and Born charges with their ground state (20 atoms, 60 k-points, further k-points of its own for the field's response, spin-polarised): 56 s on 16 vCPUs (AMD EPYC).", "phonopy, phonon spectrum and thermal properties from given force constants (10 atoms): 5 s on 4 vCPUs (AMD EPYC).", "phonopy, phonon density of states from given force constants (10 atoms): 3 s on 4 vCPUs (AMD EPYC).", "phonopy, phonon dispersion from given force constants (10 atoms): 2 s on 4 vCPUs (AMD EPYC).", "Together these used 24 vCPU-hours."]}}